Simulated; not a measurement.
{"formula": "Sc2Mg2Ag", "space_group": "I4/mmm", "property": "Bader charges", "method": {"name": "r²SCAN, with Bader's analysis of the density", "program": "our DFT code", "known_error": "In our tests on over 100 crystals, our DFT code's and VASP's mean charges of an element differed by 0.01 e in the median, and by about 0.3 e at most, in perchlorates, where our DFT code's match a calculation with all the electrons."}, "notes": ["A Bader charge is not an oxidation state: in a salt it's usually smaller, and in an alloy it also counts how the atoms share the space.", "Our own script averages the atoms' charges, and gives any maximum of the density on a bond between two like atoms of a non-metal or metalloid to those atoms.", "Electrons between the atoms, as in an electride, count as an atom's unless the density has a maximum there."], "structure": {"cell": {"a": 3.417, "c": 18.806}, "sites": [["Sc", "4e", 0, 0, 0.4113], ["Mg", "4e", 0, 0, 0.2007], ["Ag", "2a", 0, 0, 0]], "relaxed_in": "r²SCAN", "starting_structure": "a calculated one from the Alexandria database"}, "values": {"mean_charges_e": {"Sc": 1.26, "Mg": -0.34, "Ag": -1.85}, "mean_basin_volumes_Å3": {"Sc": 15.1, "Mg": 24.7, "Ag": 30.2}}, "ground_state": {"method": "r²SCAN", "program": "our DFT code", "energy_above_hull_meV_per_atom": 17, "magnetic_order": "none"}, "run_times": {"this_property": ["Our DFT code, r²SCAN single point with Bader charges (5 atoms, 800 k-points): 13 s on 4 vCPUs (AMD EPYC)."]}}